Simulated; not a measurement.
{"formula": "InTaOBr2Cl2", "space_group": "C2", "property": "electric field gradients and quadrupole couplings", "method": {"name": "r²SCAN+rVV10", "program": "dft", "known_error": "In our tests on 74 crystals, 83 quadrupole couplings of various elements lay typically 10% from the measured ones, and within 25% four times in five, though small ones can be far off."}, "notes": ["The gradients are for atoms at rest. Vzz is the tensor's principal value of largest size. A coupling is the size of eQVzz/h, for the isotope's tabulated quadrupole moment Q (Stone, IAEA, INDC(NDS)-0833, 2021).", "Spin–orbit coupling is left out, which can move the gradients at and beside In and Ta. In our tests it moved some heavy elements' by next to nothing, and Bi's in Bi₂Se₃ by over half.", "The remaining notes are on the crystal's structure and ground state.", "The gap of a halide in r²SCAN+rVV10 is typically 25 to 35% too narrow, by our tests."], "caution": "Some of these results are doubtful; see the notes after them.", "structure": {"cell": {"a": 12.564, "b": 3.868, "c": 7.585, "beta": 107.63}, "sites": [["In", "2a", 0, 0, 0], ["Ta", "2b", 0, 0.4896, 0.5], ["O", "2b", 0, 0.0119, 0.5], ["Br", "4c", 0.1531, 0.5185, 0.8102], ["Cl", "4c", 0.1358, 0.5198, 0.339]], "relaxed_in": "r²SCAN+rVV10", "starting_structure": "a calculated one from the Open Quantum Materials Database"}, "values": {"sites": {"In": {"Vzz_1e21_V_per_m2": -1.63, "asymmetry": 0.67, "isotope": "115In", "quadrupole_coupling_size_MHz": 30.3, "highest_NQR_line_MHz": 4.87}, "Ta": {"Vzz_1e21_V_per_m2": -59.1, "asymmetry": 0.29, "isotope": "181Ta", "quadrupole_coupling_size_MHz": 4532, "highest_NQR_line_MHz": 963}, "O": {"Vzz_1e21_V_per_m2": -1.0, "asymmetry": 0.98, "isotope": "17O", "quadrupole_coupling_size_MHz": 0.619, "highest_NQR_line_MHz": 0.164}, "Br": {"Vzz_1e21_V_per_m2": 17.2, "asymmetry": 0.59, "isotope": "79Br", "quadrupole_coupling_size_MHz": 129, "highest_NQR_line_MHz": 68.0}, "Cl": {"Vzz_1e21_V_per_m2": 7.16, "asymmetry": 0.68, "Vzz_axis": "towards a neighbouring Ta", "isotope": "35Cl", "quadrupole_coupling_size_MHz": 14.1, "highest_NQR_line_MHz": 7.6}}}, "ground_state": {"method": "r²SCAN+rVV10", "program": "dft", "energy_above_hull_meV_per_atom": 35, "magnetic_order": "none"}, "notes_on_the_results": {"notes": ["By Löwdin's projections, Cl's p orbital along the axis of Vzz holds 1.70 electrons, and the two across it 1.82 each on average. These counts move charge from anions to cations, so they compare only between sites with like neighbours, and to about 0.03 electron. In our tests an imbalance of under 0.2 electron followed the gradient poorly.", "Where the asymmetry is near 1, Vzz's sign and axis say little."]}, "run_times": {"this_property": ["r²SCAN+rVV10 single point with electric field gradients (7 atoms, 225 k-points): 33 s on 4 vCPUs (Intel Xeon).", "r²SCAN+rVV10 single point (7 atoms, 225 k-points): 27 s on 4 vCPUs (Intel Xeon).", "Together these used 4.0 vCPU-minutes."]}}